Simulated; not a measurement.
{"formula": "NaV(AsO4)(CO3)", "space_group": "P2_1", "property": "magnetic ground state among collinear orders", "method": {"name": "r²SCAN+U (U = 1 eV on V)", "program": "dft", "known_error": "On oxides and halides with a U in our tests, it told rightly whether a magnet has a net moment or is an antiferromagnet in 158 of 184, missed measured ordered moments by 0.3 μB on average, and gave an order to 10 of 11 that really have none. Its competing phases and elements may have used any of our builds. Put on one zero, their energies agreed within 0.13 meV per atom in nine of ten, but about one magnetic run in fifty ended in another state."}, "notes": ["The moments are spins alone, and a site's is that within a sphere whose radius is about 0.4 of its atom's shortest bond.", "A label such as O4 counts that element's sites, in the structure's order.", "A U can give moments to a compound with one d electron that really has none, as it does the metal SrVO₃, and VO₂, whose ions really pair."], "caution": "Some of these results are doubtful; see the notes after them.", "structure": {"cell": {"a": 5.345, "b": 6.387, "c": 8.935, "beta": 87.67}, "sites": [["Na", "2a", 0.179, 0, 0.3017], ["V", "2a", 0.2321, 0.791, 0.8256], ["C", "2a", 0.3545, 0.7643, 0.5682], ["As", "2a", 0.2948, 0.2834, 0.9413], ["O", "2a", 0.1192, 0.766, 0.6241], ["O", "2a", 0.1188, 0.2669, 0.0995], ["O", "2a", 0.2177, 0.4812, 0.83], ["O", "2a", 0.2336, 0.0698, 0.8322], ["O", "2a", 0.415, 0.7745, 0.4356], ["O", "2a", 0.3988, 0.7786, 0.0228], ["O", "2a", 0.5089, 0.7565, 0.6802]], "relaxed_in": "r²SCAN+U (U = 1 eV on V)", "starting_structure": "a calculated one from the Materials Project"}, "values": {"magnetic_order": "ferromagnetic", "kind_of_order_is_decided_in_this_method": false, "net_moment_μB_per_formula_unit": 1.0, "magnetisation_T": 0.076, "site_moments_μB": {"V": 0.78, "O4": -0.04}, "list_of_orders": [{"order": "spins opposed in none of the V–V pairs at 5.04 Å, all at 5.35 Å and none at 7.13 Å", "energy_meV_per_magnetic_atom": -0.6}, {"order": "spins opposed in none of the V–V pairs at 5.04 Å, all at 5.35 Å and all at 7.13 Å", "energy_meV_per_magnetic_atom": -0.6}, {"order": "parallel spins", "energy_meV_per_magnetic_atom": 0}, {"order": "spins opposed in none of the V–V pairs at 5.04 Å, none at 5.35 Å and all at 7.13 Å", "energy_meV_per_magnetic_atom": 0.0}, {"order": "spins opposed in all of the V–V pairs at 5.04 Å, all at 5.35 Å and none at 7.13 Å", "energy_meV_per_magnetic_atom": 1.8}]}, "ground_state": {"method": "r²SCAN+U", "program": "dft", "energy_above_hull_meV_per_atom": 80}, "notes_on_the_results": {"notes": ["By their coarse meshes of k-points, the list's energies can be several meV off.", "The crystal's relaxation moved far from the starting structure.", "The magnetic order is undecided, since the lowest states are too close to rank with confidence. One of them has opposed spins and no net moment, and the values are for another.", "No state is clearly lower than this one, of those found from 17 collinear starts. The list's distances and energies, per V, are from rougher runs with fewer k-points, on the structure relaxed from parallel spins. With the full k-points, and relaxed only where that promised a gain, the best other state lies 0.6 meV per V lower. That is so slight that parallel spins are shown by convention. The gap depends on the order: in r²SCAN+U and on the same k-points, another state, with opposed spins and no net moment, has a gap that is 0.15 eV wider. The list leaves out further states, from +0.5 up.", "The electrons with a U may settle in several states, and this is the lowest that a search found in this cell."]}}